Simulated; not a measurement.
{"formula": "Rb3NpO4(OH)2·3H2O", "space_group": "C2/c", "property": "Bader charges", "method": {"name": "r²SCAN, with Bader's analysis of the density", "program": "our DFT code", "known_error": "In our tests on over 100 crystals, our DFT code's and VASP's mean charges of an element differed by 0.01 e in the median, and by about 0.3 e at most, in perchlorates, where our DFT code's match a calculation with all the electrons."}, "notes": ["Sites are numbered by element in the order of the structure's list, and are given only where an element's atoms differ by 0.05 e or more.", "A Bader charge is not an oxidation state: in a salt it's usually smaller, and in an alloy it also counts how the atoms share the space.", "Our own script averages the atoms' charges, and gives any maximum of the density on a bond between two like atoms of a non-metal or metalloid to those atoms.", "The values leave out spin–orbit coupling.", "The remaining notes are on the crystal's structure and ground state.", "Where empty 5f levels set the gap, that in r²SCAN can be far narrower than a hybrid functional's, and we haven't tested it against measurement.", "With spin–orbit coupling a gap in r²SCAN is usually too narrow, so it needn't be nearer the real one than the gap without."], "structure": {"cell": {"a": 12.204, "b": 11.001, "c": 7.824, "beta": 92.11}, "sites": [["Rb", "4e", 0, 0.0612, 0.25], ["Rb", "8f", 0.2, 0.4081, 0.4575], ["Np", "4c", 0.25, 0.25, 0], ["O", "4e", 0, 0.5126, 0.25], ["O", "8f", 0.0744, 0.3458, 0.9959], ["O", "8f", 0.0766, 0.1764, 0.5715], ["O", "8f", 0.1872, 0.117, 0.876], ["O", "8f", 0.2211, 0.1745, 0.2079], ["H", "8f", 0.0179, 0.2388, 0.5568], ["H", "8f", 0.0299, 0.4313, 0.842], ["H", "8f", 0.0561, 0.3896, 0.0987], ["H", "8f", 0.1028, 0.1764, 0.6909]], "relaxed_in": "r²SCAN", "starting_structure": "a calculated one from the Materials Project"}, "values": {"mean_charges_e": {"Rb": 0.89, "Np": 2.91, "O": -1.16, "H": 0.61}, "charges_of_unlike_sites_e": {"O1": -1.33, "O2": -1.28, "O3": -1.29, "O4": -1.01, "O5": -0.99, "H1": 0.63, "H2": 0.63, "H3": 0.58, "H4": 0.61}, "mean_basin_volumes_Å3": {"Rb": 25.8, "Np": 13.8, "O": 17.3, "H": 1.8}}, "ground_state": {"method": "r²SCAN", "program": "our DFT code", "energy_above_hull_meV_per_atom": 0, "magnetic_order": "none"}, "run_times": {"this_property": ["Our DFT code, r²SCAN single point with Bader charges (42 atoms, 80 k-points): 91 s on 16 vCPUs (AMD EPYC)."]}}